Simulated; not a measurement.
{"formula": "YFe2Si2B", "space_group": "P4/mmm", "property": "plasma frequency and Fermi velocity", "method": {"name": "r²SCAN", "program": "The DFT code and BoltzTraP2 26.3.1", "known_error": "In our tests on 28 metals, its plasma frequencies missed the measured ones by 13% in the median and were mostly too high, most of all in the magnets Fe and FeSn, at 1.7 and 2.6 times the measured."}, "notes": ["BoltzTraP2 interpolated the bands from 245 irreducible k-points. The sums over the Fermi surface are at 300 K, without spin–orbit coupling. The plasma frequency is Drude's, unscreened. All electrons are taken to have one mean free path λ, which isn't calculated. Correlations that make electrons heavier are left out.", "These are the figures of the magnetic order that is given, and can change much with that order.", "The remaining notes are on the crystal's structure and ground state.", "r²SCAN puts the magnetic metals Cr, Fe and Co too low in energy beside many of their compounds, so one that has been made can seem unstable, most of all where that element is among its competing phases.", "r²SCAN can give a metal moments that are too large, or that the real one lacks, and can choose the wrong order."], "values": {"plasma_frequency_eV": 3.49, "rms_fermi_velocity_1e5_m_per_s": 4.22, "resistivity_times_mean_free_path_1e-16_ohm_m2": 19.3, "lowest_plasma_frequency_eV": 3.11, "highest_plasma_frequency_eV": 3.66, "resistivity_times_mean_free_path_along_best_axis_1e-16_ohm_m2": 17.8, "resistivity_times_mean_free_path_along_worst_axis_1e-16_ohm_m2": 23.2, "spin_polarisation_of_current_percent": 37}, "structure": {"cell": {"a": 3.956, "c": 5.169}, "sites": [["Y", "1a", 0, 0, 0], ["Fe", "2e", 0, 0.5, 0.5], ["Si", "2h", 0.5, 0.5, 0.2326], ["B", "1b", 0, 0, 0.5]], "relaxed_in": "r²SCAN", "starting_structure": "a calculated one from the Alexandria database"}, "ground_state": {"method": "r²SCAN", "program": "dft", "energy_above_hull_meV_per_atom": 80, "magnetic_order": "ferromagnetic"}, "notes_on_the_results": {"notes": ["The plasma frequency is 3.66 eV in the ab plane and 3.11 along c, with a root mean square of 3.49.", "The resistivity times λ is 17.8 × 10⁻¹⁶ Ω m² in the ab plane and 23.2 along c, with a harmonic mean of 19.3.", "The mean plasma frequency is 2.89 eV for the majority spin and 1.95 eV for the minority spin, which add in squares. In these sums the two spins have 0.12 and 0.23 states per eV and atom, with root-mean-square velocities of 5.99 and 2.91 × 10⁵ m/s. With one relaxation time, the current's spin polarisation is 37%, in favour of the majority spin."]}, "run_times": {"this_property": ["r²SCAN single point with band energies (6 atoms, 1,176 k-points, bands at 100 k-points, spin-polarised): 23 s on 4 vCPUs (AMD EPYC).", "r²SCAN single point with band energies, 2 runs (6 atoms, 1,176 k-points, spin-polarised): 11 s (bands at 245 k-points) and 12 s (bands at 320 k-points) on 16 vCPUs (AMD EPYC).", "BoltzTraP2, band interpolation and Boltzmann transport, 2 runs (6 atoms, 7 bands): 11 s (100 irreducible k-points) and 12 s (245 irreducible k-points) on 4 vCPUs (AMD EPYC).", "Together these used 9.2 vCPU-minutes."]}}